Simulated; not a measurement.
{"formula": "La3InGe", "space_group": "Fmmm", "property": "magnetic ground state among collinear orders", "method": {"name": "r²SCAN", "program": "dft", "known_error": "On metals with no moment on V to Ni or in an f shell in our tests, it told rightly whether a magnet has a net moment or is an antiferromagnet in 4 of 7, gave moments to 7 of 18 that have no magnetic order, and made weak magnets' moments several times too large. Its competing phases and elements may have used any of our builds. Put on one zero, their energies agreed within 0.13 meV per atom in nine of ten, but about one magnetic run in fifty ended in another state."}, "notes": ["The moments are spins alone, and a site's is that within a sphere whose radius is about 0.4 of its atom's shortest bond.", "A label such as La1 counts that element's sites, in the structure's order.", "The polarisation is averaged over about 0.1 eV."], "caution": "Some of these results are doubtful; see the notes after them.", "structure": {"cell": {"a": 7.388, "b": 9.794, "c": 16.71}, "sites": [["La", "8i", 0, 0, 0.1942], ["La", "16m", 0, 0.1981, 0.4004], ["In", "8g", 0.1949, 0, 0], ["Ge", "8f", 0.25, 0.25, 0.25]], "relaxed_in": "r²SCAN", "starting_structure": "a calculated one from the Alexandria database"}, "values": {"magnetic_order": "ferromagnetic", "kind_of_order_is_decided_in_this_method": false, "net_moment_μB_per_formula_unit": 0.54, "magnetisation_T": 0.041, "site_moments_μB": {"La1": 0.06, "La2": 0.08}, "spin_polarisation_at_fermi_level_percent": 33, "list_of_orders": [{"order": "parallel spins", "energy_meV_per_magnetic_atom": 0}, {"order": "no moments", "energy_meV_per_magnetic_atom": 5.8}]}, "ground_state": {"method": "r²SCAN", "program": "dft", "energy_above_hull_meV_per_atom": 49}, "notes_on_the_results": {"notes": ["By their coarse meshes of k-points, the list's energies can be several meV off.", "Another structure of this formula, one from the Materials Project in space group Fmm2, lies 41 meV per atom below the crystal.", "The magnetic order is undecided, since the lowest states are too close to rank with confidence. One of them has no moments, and the values are for another. DFT often gives a metal weak moments that the real one lacks, so this one's may not be real.", "No state is clearly lower than this one, of those found from eight collinear starts. The list's distances and energies, per La, are from rougher runs with fewer k-points, on the structure relaxed from parallel spins. With the two compared states relaxed and with the full k-points, the best other state lies 2.7 meV per La higher. One rougher run, whose opposed spins are slight within the atomic spheres, ended 1.5 meV per La above parallel spins, and isn't counted among the other states."]}}